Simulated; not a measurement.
{"formula": "ZnBeS2", "space_group": "I-42d", "property": "band gap", "method": {"name": "HSE06, without phonons or spin–orbit coupling, but for the values that name the coupling", "program": "dft"}, "values": {"band_gap_eV": 4.15, "gap_type": "direct", "valence_top_at": "Γ", "conduction_bottom_at": "Γ", "least_direct_gap_eV": 4.15, "band_gap_with_spin_orbit_eV": 4.14}, "structure": {"cell": {"a": 5.152, "c": 10.126}, "sites": [["Zn", "4a", 0, 0, 0], ["Be", "4b", 0, 0, 0.5], ["S", "8d", 0.284, 0.25, 0.125]], "relaxed_in": "r²SCAN", "starting_structure": "a calculated one from the Alexandria database"}, "ground_state": {"method": "r²SCAN", "program": "dft", "energy_above_hull_meV_per_atom": 12, "band_gap_eV": 3.56, "magnetic_order": "none"}, "notes_on_the_results": {"notes": ["The gap with spin–orbit coupling is HSE06's, less the 0.01 eV that the coupling takes from the gap in r²SCAN on this structure."], "on_the_method": {"known_error": "In our tests on crystals other than halides to which it gave 4 to 6 eV, HSE06 missed 14 measured band gaps by 0.4 eV on average, nearly always too narrow, and 28 edges of absorption by as much, either way."}}, "run_times": {"this_property": ["HSE06 single point with band energies (8 atoms, 75 k-points, bands at 1 k-point): 11 s on 16 vCPUs (AMD EPYC).", "r²SCAN+SOC single point with band energies (8 atoms, 75 k-points, with a search for the band edges): 13 s on 16 vCPUs (AMD EPYC).", "Together these used 6.4 vCPU-minutes.", "Of these, the runs added for a study of the band edges with spin–orbit coupling used 3.5 vCPU-minutes."]}}